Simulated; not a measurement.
{"material": "amorphous Ge₁₅Te₄₆Se₃₉", "family": "infrared chalcogenide glasses", "design": {"base": "Te", "second": "Ge", "second_percent": 15, "third": "Se", "third_percent": 39, "fourth": null, "fourth_percent": 0}, "nominal_atomic_percent": {"Ge": 15.0, "Se": 39.0, "Te": 46.0}, "method": "One cell of this glass, which learned potentials quenched from the melt and DFT then relaxed. One cell's values scatter about the glass's. The melts were cooled under a load, which was chosen to bring six trial glasses near their measured densities. So fast a quench leaves more disorder than a real glass has, and the composition may really crystallise or unmix. The cells were relaxed in r²SCAN+rVV10 at one k-point, without spin, first by VASP and then more tightly by our DFT code, which moved this cell's atoms by up to 0.12 Å. The density, the neighbours, the spectrum and HSE06's levels are our DFT code's, of the cells as it left them. The moduli, the formation energy and any dielectric constant are VASP's, of the cells as VASP had left them. A cell counts as relaxed if no force is over 0.15 eV/Å. A learned potential proposes how the ions follow a strain or a field, and directions in which it slides are pinned. That can leave one cell's modulus a fifth too high. The moduli are Voigt's averages, an upper bound. Neighbours are counted within 0.4 Å of the sum of their covalent radii but not across four-membered rings, and their means are over the atoms. The mean bond length averages each kind of bond's median. The formation energy is from the elements' crystals and molecules, whose runs had their own cutoff and k-meshes, with no correction. The electrons' responses are plain r²SCAN's. The spectrum is our DFT code's, of independent electrons on a 2×2×2 mesh, with the empty bands raised by HSE06's shift. Tauc's line is fitted where α is 100,000 to 400,000 per cm. The index is at 1550 nm, from that spectrum alone. The index leaves out the defects' absorption, below the Tauc gap or under 0.25 eV in r²SCAN. From that cut up to the foot of the range of Tauc's fit, or to 0.2 eV above the cut if that is higher, ε₂ is capped by a curve of Tauc's form, (1 − cut/E)², which is scaled to meet the spectrum there, so that ε₂ falls to zero with no step. That shape is a choice. The cut, and the share of ε₂ that the cap keeps, are the whole glass's. A nearly gapless cell's index can be a fifth from the others'. In plain r²SCAN this cell's gap is 0.47 eV at Γ, but 0.36 eV on the spectrum's mesh, so a gap at Γ overstates its band gap.", "check_against_measurements": {"summary": "Against measurements on chalcogenide films and glasses, this method's mean error, and its root-mean-square error in a change, were: density 3% low and 4% (32 cases, and 1 with no value); Young's modulus 14% low and 20% (32 cases); index 7% high and 11% (18 cases); dielectric constant κ 4% high and 24% (8 cases, and 2 with no value); Tauc gap 22% low and 29% (27 cases). Over amorphous materials of all sorts, they were 1% high and 2% for 50 bond lengths, and 1% high and 13% for 53 coordination numbers. Between like materials the Tauc gap did no better than predicting no change. There were too few cases to judge dielectric constant κ. No formation energy or thermal conductivity was compared. The check didn't have the cap on the spectrum, or our DFT code's relaxation, spectra and levels, so the errors with those are untested.", "properties": {"density": {"bar": "met", "least_change_taken_as_resolved": "10%"}, "Young's modulus": {"bar": "missed, with an error in a change of 20%, against a bar of 13% and 44% for predicting no change", "least_change_taken_as_resolved": "22%"}, "refractive index": {"bar": "missed, with an error in a change of 11%, against a bar of 3.5% and 22% for predicting no change", "least_change_taken_as_resolved": "13%"}, "mean bond length": {"bar": "missed, with an error in a change of 2.7% among films, against a bar of 2% and 22% for predicting no change", "least_change_taken_as_resolved": "4%"}, "mean coordination number": {"bar": "missed, with an error in a change of 13% (15% among films), against a bar of 10% and 69% for predicting no change", "least_change_taken_as_resolved": "17%"}}, "failed": {"Tauc gap, between like materials": "an error in a change of 29%, against a bar of 9% and 24% for predicting no change"}}, "atoms_in_the_cell": {"Ge": 15, "Se": 39, "Te": 46}, "density_g_per_cm3": 4.997, "youngs_modulus_gpa": null, "mean_coordination": 2.36, "mean_bond_length_angstrom": 2.556, "formation_energy_ev_per_atom": -0.016, "refractive_index": 3.38, "tauc_gap_ev": 0.93, "bulk_modulus_gpa": null, "shear_modulus_gpa": null, "electronic_dielectric_constant": 11.452, "hse06_gap_between_levels_at_gamma_ev": 0.747, "failures": [], "structure_from_the_learned_potential": {"cubic_cell_side_angstrom": 14.875, "positions_angstrom": {"Ge": [[8.12, 5.421, 1.25], [8.874, 9.342, 3.987], [11.399, 1.447, 3.276], [8.172, 14.624, 2.642], [14.168, 2.843, 2.69], [11.433, 10.295, 2.583], [9.728, 12.068, 11.154], [7.259, 7.632, 14.106], [2.141, 9.235, 7.959], [13.778, 12.205, 1.803], [1.115, 7.87, 10.623], [4.378, 9.522, 14.644], [5.672, 4.554, 7.353], [1.557, 7.699, 14.056], [6.649, 6.393, 4.403]], "Se": [[7.015, 6.978, 11.837], [9.982, 2.191, 4.993], [10.971, 8.184, 3.575], [10.437, 14.641, 1.94], [9.205, 11.017, 2.321], [1.265, 11.982, 2.15], [11.584, 11.823, 12.613], [9.38, 7.232, 0.287], [6.913, 6.507, 6.775], [7.277, 2.788, 7.245], [7.466, 13.468, 0.74], [12.828, 10.315, 0.683], [2.821, 11.539, 7.906], [3.108, 11.421, 13.965], [8.615, 3.406, 0.123], [5.959, 6.131, 0.555], [7.867, 12.808, 12.381], [3.778, 9.265, 2.0], [0.866, 5.519, 11.223], [3.584, 2.339, 2.46], [8.53, 5.172, 3.585], [3.802, 7.59, 13.327], [14.773, 8.777, 8.787], [0.498, 4.329, 4.12], [12.356, 7.275, 10.266], [12.641, 11.88, 3.913], [2.082, 8.23, 5.794], [4.847, 4.861, 9.564], [0.301, 2.6, 0.533], [6.687, 9.916, 14.367], [3.312, 8.068, 9.667], [6.811, 13.445, 10.337], [13.424, 14.194, 0.483], [6.779, 8.511, 3.33], [0.429, 5.664, 13.602], [4.501, 5.683, 3.806], [0.548, 9.219, 12.486], [11.937, 3.423, 2.076], [7.14, 1.812, 3.165]], "Te": [[8.942, 5.476, 9.558], [2.401, 3.951, 0.791], [7.904, 13.336, 4.948], [5.88, 2.881, 10.839], [12.476, 2.229, 13.281], [6.976, 10.999, 7.586], [13.577, 1.654, 10.72], [13.75, 0.605, 3.967], [4.969, 12.089, 3.592], [14.515, 13.435, 13.17], [9.863, 0.039, 6.345], [4.989, 14.357, 5.498], [12.944, 10.644, 10.754], [0.03, 5.097, 7.951], [4.909, 13.791, 1.394], [11.36, 6.954, 12.638], [2.736, 1.867, 7.976], [4.499, 13.996, 11.252], [3.454, 11.44, 11.438], [3.678, 4.046, 5.786], [12.067, 11.551, 8.267], [10.199, 0.634, 13.223], [13.555, 6.595, 1.436], [1.323, 11.985, 4.713], [2.264, 0.095, 2.389], [1.248, 8.135, 1.693], [13.64, 6.202, 4.148], [6.879, 9.095, 10.219], [5.704, 0.93, 8.008], [9.56, 9.634, 10.156], [1.028, 12.914, 9.465], [1.5, 2.308, 11.798], [14.073, 13.471, 7.549], [10.483, 13.97, 9.496], [0.001, 9.58, 5.052], [10.245, 4.505, 11.838], [2.248, 0.449, 5.428], [10.846, 4.284, 7.914], [14.77, 2.348, 7.693], [6.292, 2.461, 0.89], [9.22, 9.671, 6.526], [9.251, 1.367, 10.78], [1.993, 14.863, 13.327], [4.829, 9.953, 6.232], [12.774, 4.73, 9.902], [4.109, 3.164, 12.974]]}}, "structure_relaxed_by_dft": {"cubic_cell_side_angstrom": 14.942, "positions_angstrom": {"Ge": [[8.231, 5.406, 1.306], [8.962, 9.448, 4.123], [11.4, 1.586, 3.227], [8.181, 14.701, 2.731], [14.223, 2.923, 2.562], [11.568, 10.413, 2.777], [9.693, 11.944, 11.196], [7.387, 7.582, 14.212], [2.137, 9.292, 7.866], [13.885, 12.317, 1.924], [1.245, 7.956, 10.64], [4.495, 9.523, 14.792], [5.667, 4.66, 7.276], [1.656, 7.678, 14.098], [6.686, 6.567, 4.404]], "Se": [[7.106, 6.889, 11.95], [10.071, 2.372, 5.012], [11.105, 8.334, 3.827], [10.44, 14.745, 2.003], [9.355, 11.167, 2.514], [1.304, 12.035, 2.072], [11.633, 12.071, 12.559], [9.526, 7.195, 0.318], [7.012, 6.561, 6.774], [7.173, 2.792, 7.247], [7.323, 13.397, 0.979], [12.908, 10.41, 0.848], [2.683, 11.635, 7.817], [3.331, 11.484, 14.113], [8.8, 3.377, 0.219], [6.079, 6.064, 0.562], [7.809, 12.683, 12.41], [3.849, 9.284, 2.057], [1.363, 5.622, 11.24], [3.615, 2.429, 2.391], [8.485, 5.201, 3.663], [3.917, 7.625, 13.415], [14.874, 8.832, 8.838], [0.595, 4.478, 3.799], [12.627, 7.319, 10.538], [12.778, 12.063, 4.054], [1.871, 8.23, 5.738], [4.669, 4.864, 9.45], [0.302, 2.496, 0.439], [6.833, 9.847, 14.514], [3.376, 8.178, 9.565], [6.761, 13.31, 10.363], [13.486, 14.223, 0.519], [6.93, 8.643, 3.279], [0.556, 5.63, 13.466], [4.471, 6.043, 3.811], [0.679, 9.236, 12.552], [11.984, 3.507, 1.929], [7.117, 1.809, 3.186]], "Te": [[9.116, 5.714, 9.612], [2.405, 3.873, 0.532], [8.053, 13.565, 5.17], [5.902, 3.001, 10.739], [12.253, 2.037, 13.421], [6.874, 10.917, 7.659], [13.413, 0.89, 11.132], [13.742, 0.755, 3.962], [4.904, 12.274, 3.903], [14.906, 13.231, 13.576], [10.051, 0.255, 6.391], [5.199, 14.438, 5.701], [13.02, 10.771, 10.841], [14.929, 5.529, 7.577], [4.858, 13.975, 1.667], [11.481, 6.727, 12.836], [2.405, 2.049, 7.749], [4.511, 13.945, 11.361], [3.405, 11.422, 11.573], [3.738, 4.253, 5.589], [12.139, 11.56, 8.327], [9.927, 0.529, 13.275], [13.554, 6.719, 1.293], [1.632, 11.765, 4.612], [2.194, 0.331, 2.666], [1.17, 8.142, 1.614], [13.675, 6.207, 3.99], [6.899, 8.979, 10.37], [5.69, 1.127, 8.472], [9.601, 9.478, 10.25], [0.951, 12.921, 9.331], [0.957, 1.91, 11.559], [13.917, 13.669, 7.626], [10.285, 13.872, 9.456], [14.772, 9.715, 5.124], [10.412, 4.408, 11.744], [2.206, 0.052, 5.718], [11.0, 4.678, 7.852], [14.67, 2.786, 7.365], [6.492, 2.413, 0.809], [9.196, 9.683, 6.684], [9.088, 1.228, 10.768], [2.055, 0.047, 13.443], [4.819, 9.824, 6.223], [13.113, 4.944, 9.69], [4.059, 2.931, 12.881]]}}, "structure_as_vasp_had_left_it": {"cubic_cell_side_angstrom": 14.952, "positions_angstrom": {"Ge": [[8.247, 5.418, 1.28], [8.966, 9.443, 4.122], [11.413, 1.601, 3.251], [8.195, 14.732, 2.73], [14.234, 2.95, 2.575], [11.563, 10.408, 2.761], [9.716, 11.958, 11.208], [7.378, 7.604, 14.204], [2.15, 9.282, 7.881], [13.883, 12.324, 1.928], [1.239, 7.957, 10.66], [4.493, 9.546, 14.808], [5.672, 4.618, 7.272], [1.65, 7.696, 14.127], [6.724, 6.53, 4.395]], "Se": [[7.07, 6.914, 11.945], [10.079, 2.364, 5.045], [11.088, 8.304, 3.762], [10.461, 14.774, 2.011], [9.348, 11.176, 2.521], [1.296, 12.042, 2.082], [11.656, 12.061, 12.578], [9.528, 7.219, 0.286], [7.04, 6.509, 6.768], [7.163, 2.733, 7.266], [7.358, 13.429, 0.967], [12.901, 10.434, 0.825], [2.69, 11.629, 7.82], [3.327, 11.507, 14.128], [8.785, 3.386, 0.179], [6.082, 6.089, 0.568], [7.852, 12.731, 12.441], [3.848, 9.304, 2.067], [1.323, 5.62, 11.266], [3.589, 2.396, 2.394], [8.561, 5.221, 3.633], [3.912, 7.64, 13.439], [14.889, 8.828, 8.846], [0.599, 4.503, 3.819], [12.626, 7.337, 10.537], [12.786, 12.035, 4.061], [1.904, 8.21, 5.749], [4.674, 4.845, 9.442], [0.282, 2.539, 0.438], [6.831, 9.874, 14.516], [3.379, 8.169, 9.592], [6.792, 13.325, 10.388], [13.499, 14.249, 0.537], [6.925, 8.631, 3.299], [0.547, 5.647, 13.506], [4.527, 5.958, 3.772], [0.679, 9.254, 12.569], [11.986, 3.542, 1.973], [7.14, 1.841, 3.183]], "Te": [[9.088, 5.751, 9.638], [2.419, 3.871, 0.544], [8.034, 13.577, 5.157], [5.924, 2.981, 10.725], [12.247, 2.103, 13.471], [6.889, 10.924, 7.655], [13.453, 0.954, 11.201], [13.765, 0.766, 3.97], [4.906, 12.262, 3.898], [14.922, 13.265, 13.602], [10.058, 0.225, 6.391], [5.166, 14.483, 5.657], [13.039, 10.76, 10.854], [14.922, 5.533, 7.598], [4.877, 13.979, 1.67], [11.481, 6.773, 12.851], [2.359, 2.034, 7.734], [4.53, 13.946, 11.361], [3.405, 11.428, 11.586], [3.739, 4.223, 5.587], [12.144, 11.541, 8.336], [9.949, 0.54, 13.267], [13.558, 6.757, 1.334], [1.622, 11.763, 4.629], [2.178, 0.266, 2.573], [1.17, 8.182, 1.633], [13.683, 6.227, 4.034], [6.886, 9.017, 10.356], [5.642, 1.072, 8.463], [9.597, 9.488, 10.263], [0.95, 12.914, 9.328], [1.014, 1.926, 11.604], [13.931, 13.643, 7.606], [10.325, 13.871, 9.455], [14.802, 9.669, 5.112], [10.402, 4.45, 11.768], [2.182, 0.052, 5.67], [10.973, 4.711, 7.866], [14.638, 2.787, 7.355], [6.479, 2.429, 0.81], [9.216, 9.678, 6.685], [9.129, 1.238, 10.749], [2.083, 0.048, 13.508], [4.827, 9.81, 6.234], [13.09, 4.95, 9.706], [4.114, 2.924, 12.865]]}}, "notes_on_the_results": {"why_null": "Values of youngs_modulus_gpa, bulk_modulus_gpa and shear_modulus_gpa that aren't known to be sound are left out."}, "run_times": ["melt and quench on a learned NEP in LAMMPS, and an anneal on PET-MAD-S 1.6, 6 runs (100 atoms): 957 to 1,253 s each on 4 vCPUs (AMD EPYC).", "r²SCAN+rVV10 relaxation in our DFT code, 6 runs (100 atoms): 125 to 195 s each on 8 vCPUs (AMD EPYC).", "r²SCAN optical spectrum and HSE06 levels in our DFT code, 6 runs (100 atoms): 138 to 165 s each on 16 vCPUs (AMD EPYC, Intel Xeon)."]}